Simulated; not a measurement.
{"formula": "LaMnNiGe2", "space_group": "I-4m2", "property": "magnetic moments under pressure", "method": {"name": "r²SCAN, from cells of slightly less and more volume with the shape and atoms relaxed, at 0 K", "program": "dft", "known_error": "In our tests of r²SCAN on three strongly magnetic metals, the net moment's fall with pressure was within 12% of the measured one in two of them, but three times too small in YFe₂, and in 29 crystals whose d ln m/d ln V was 1 or more, another meta-GGA found no magnetic order in half, and typically differed by a factor of two in the rest."}, "notes": ["The remaining notes are on the crystal's structure and ground state.", "r²SCAN can give a metal moments that are too large, or that the real one lacks, and can choose the wrong order."], "values": {"log_moment_slope_with_log_volume": 0.36, "hydrostatic_bulk_modulus_GPa": 100}, "structure": {"cell": {"a": 4.207, "c": 10.397}, "sites": [["La", "2a", 0, 0, 0], ["Mn", "2c", 0, 0.5, 0.25], ["Ni", "2d", 0, 0.5, 0.75], ["Ge", "4e", 0, 0, 0.3743]], "relaxed_in": "r²SCAN", "starting_structure": "a calculated one from the Alexandria database"}, "ground_state": {"method": "r²SCAN", "program": "dft", "energy_above_hull_meV_per_atom": 19, "magnetic_order": "ferromagnetic"}, "notes_on_the_results": {"notes": ["With 2% less and more volume (steps of 0.02 in ln V), and the shape and atoms relaxed, in the same magnetic order, the pressure changes by +2.09 and −1.91 GPa, which is a bulk modulus of 100 GPa. Each 1% of volume changes a by 0.32% and c by 0.36%.", "The integral of the spin density's size, which is 0.96 μB per atom, changes by −0.76% when squeezed and by +0.68% when stretched, so d ln m/d ln V is 0.36. The net moment changes by −0.024 and +0.019 μB per formula unit."]}, "run_times": {"this_property": ["r²SCAN relaxation in a fixed cell, 5 runs (5 atoms, 972 k-points, spin-polarised): from 13 s (1 step) to 20 s (3 steps) on 16 vCPUs (AMD EPYC), summing to 81 s."]}}